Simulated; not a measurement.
{"formula": "Ca2Fe22O33", "space_group": "P1", "property": "band gap", "method": {"name": "HSE06, without phonons or spin–orbit coupling", "program": "dft", "known_error": "In our tests on 44 magnetic insulators of 3d metals, HSE06 missed the measured gap, mostly an edge of absorption, by 0.7 eV on average, and was usually too wide."}, "notes": ["The least direct gap is taken within one spin.", "Coordinates of k are in the reciprocal axes of the conventional cell.", "The remaining notes are on the crystal's structure and ground state.", "r²SCAN+U can choose the wrong magnetic order, or give one to a crystal that really has none.", "With a U, an order of the d orbitals can distort a crystal far more than it really does."], "caution": "The crystal's structure or ground state is in some doubt; see the notes after the results.", "values": {"band_gap_eV": 0.98, "gap_type": "indirect", "valence_top_at": "zone-boundary point k = (0, 0.5, 0)", "conduction_bottom_at": "Γ", "least_direct_gap_eV": 1.08, "least_direct_gap_at": "zone-boundary point k = (0, 0.5, 0)", "sizes_of_the_largest_moments_within_atomic_spheres_μB": {"Fe": 3.99, "O": 0.36}}, "structure": {"cell": {"a": 5.932, "b": 5.941, "c": 20.951, "alpha": 82.11, "beta": 82.01, "gamma": 60.18}, "sites": [["Ca", "1a", 0, 0, 0], ["Ca", "1a", 0.0928, 0.0908, 0.7069], ["Fe", "1a", 0.0464, 0.045, 0.3534], ["Fe", "1a", 0.0462, 0.5451, 0.3534], ["Fe", "1a", 0.0471, 0.3648, 0.8533], ["Fe", "1a", 0.1363, 0.6126, 0.591], ["Fe", "1a", 0.1624, 0.155, 0.5034], ["Fe", "1a", 0.2534, 0.2545, 0.2353], ["Fe", "1a", 0.342, 0.3434, 0.9673], ["Fe", "1a", 0.3865, 0.7022, 0.8534], ["Fe", "1a", 0.4226, 0.4248, 0.7117], ["Fe", "1a", 0.4493, 0.474, 0.117], ["Fe", "1a", 0.4751, 0.9578, 0.1156], ["Fe", "1a", 0.5148, 0.5186, 0.44], ["Fe", "1a", 0.5463, 0.0453, 0.3534], ["Fe", "1a", 0.5779, 0.5716, 0.2668], ["Fe", "1a", 0.6209, 0.6383, 0.59], ["Fe", "1a", 0.6416, 0.1319, 0.591], ["Fe", "1a", 0.6699, 0.6643, 0.9951], ["Fe", "1a", 0.7089, 0.0416, 0.8536], ["Fe", "1a", 0.7515, 0.7466, 0.7395], ["Fe", "1a", 0.8394, 0.8353, 0.4716], ["Fe", "1a", 0.9301, 0.9352, 0.2035], ["Fe", "1a", 0.9567, 0.4532, 0.1158], ["O", "1a", 0.0054, 0.407, 0.9521], ["O", "1a", 0.0472, 0.0232, 0.8529], ["O", "1a", 0.0868, 0.4587, 0.7546], ["O", "1a", 0.1098, 0.6006, 0.1727], ["O", "1a", 0.1185, 0.1164, 0.174], ["O", "1a", 0.1844, 0.7017, 0.408], ["O", "1a", 0.1993, 0.1789, 0.4105], ["O", "1a", 0.2834, 0.7446, 0.6435], ["O", "1a", 0.311, 0.312, 0.0636], ["O", "1a", 0.3122, 0.2786, 0.6435], ["O", "1a", 0.3446, 0.8094, 0.0634], ["O", "1a", 0.3935, 0.3715, 0.8621], ["O", "1a", 0.3939, 0.9064, 0.2992], ["O", "1a", 0.4025, 0.6401, 0.9503], ["O", "1a", 0.4032, 0.3804, 0.2953], ["O", "1a", 0.4559, 0.685, 0.7566], ["O", "1a", 0.4848, 0.4805, 0.532], ["O", "1a", 0.4948, 0.9774, 0.5349], ["O", "1a", 0.5976, 0.1184, 0.1719], ["O", "1a", 0.6079, 0.6099, 0.1748], ["O", "1a", 0.6355, 0.0072, 0.9506], ["O", "1a", 0.689, 0.7101, 0.4115], ["O", "1a", 0.6914, 0.0838, 0.7564], ["O", "1a", 0.6989, 0.1838, 0.4077], ["O", "1a", 0.7025, 0.7267, 0.8451], ["O", "1a", 0.7475, 0.3093, 0.6437], ["O", "1a", 0.7796, 0.3452, 0.0636], ["O", "1a", 0.7815, 0.7786, 0.6433], ["O", "1a", 0.8102, 0.7813, 0.0628], ["O", "1a", 0.8932, 0.9115, 0.2963], ["O", "1a", 0.9082, 0.3882, 0.2988], ["O", "1a", 0.9765, 0.4898, 0.5342], ["O", "1a", 0.9791, 0.9687, 0.5328]], "relaxed_in": "r²SCAN+U (U = 2.5 eV on Fe)", "starting_structure": "a measured one from the Crystallography Open Database"}, "ground_state": {"method": "r²SCAN+U", "program": "dft", "energy_above_hull_meV_per_atom": 18, "band_gap_eV": 0.62, "magnetic_order": "ferrimagnetic"}, "notes_on_the_results": {"notes": ["Both edges belong to the minority spin.", "The remaining notes are on the crystal's structure and ground state.", "An atom of Fe has a shortest bond of 2.04 Å, against 2.18 in the starting structure.", "The crystal's relaxation began in space group R32 with 57 atoms in the primitive cell, and didn't keep that symmetry."]}, "run_times": {"this_property": ["HSE06 single point with band energies, 2 runs (57 atoms, 9 k-points, bands at 8 k-points, spin-polarised): 4.1 to 4.4 min each on 32 vCPUs (AMD EPYC).", "PBEsol+U single point, 2 runs (57 atoms, 9 k-points, spin-polarised): 29 to 51 s each on 16 vCPUs (AMD EPYC).", "PBEsol+U search for the lowest filling of the orbitals (57 atoms, 9 k-points, spin-polarised, light settings): 12 min on 16 vCPUs (AMD EPYC).", "Together these used 8.0 vCPU-hours."]}}